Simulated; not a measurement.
{"reaction": "[Mo(OH)₄(H₂O)₂] + C₄H₆O₆ ⇌ [Mo(C₄H₃O₆)(OH)(H₂O)₂] + 3 H₂O", "what": "Exchange of hydroxide, oxide or water for C₄H₆O₆, to give Mo(IV) with 1 × L-tartrate, at a net charge of 0", "ligand": {"name": "L-tartrate", "as_a_neutral_molecule": "C₄H₆O₆", "SMILES_without_its_movable_protons,_and_with_its_donors_numbered": "[O-:2]C(=[O:3])[C@H]([O-:1])[C@@H]([O-:6])C([O-:4])=[O:5]"}, "about": "An equilibrium in water at 25 °C and infinite dilution, of the sort that decides what wet etches, cleans and polishes dissolve and keep in solution. A complex here has one central atom, and is given in its lowest form found, with whatever number of bound waters that has. Ions and ligands are crossed to fill series, so many of these species would really precipitate, polymerise or react further, or form too slowly to be seen, and none of that is considered.", "series": ["Exchange of hydroxide, oxide or water for C₄H₆O₆, to give M(IV) with 1 × L-tartrate, at a net charge of 0", "Exchange of hydroxide, oxide or water for L, with a charge of 0, to give Mo(IV) with 1 × L, at a net charge of 0", "Exchange of hydroxide, oxide or water for C₄H₆O₆, to give Mo(IV) with n × L-tartrate, at a net charge of 0", "Exchange of hydroxide, oxide or water for C₄H₆O₆, to give Mo(IV) with 1 × L-tartrate, at a net charge of q"], "method": {"solvent": "There are two models of the water, both inside a continuum. The fuller one gives each solute 12 explicit outer waters, beyond any that are bound to its centre. The other has no outer waters. The continuum has no hydrogen bonds, and hydrates small or highly charged ions too weakly, so without outer waters a reaction that neutralises charge is often too favourable by many powers of ten.", "structures": "The learned potential OrbMol-v2, with a cheap continuum and corrections from DFT, searched the number of bound waters, the donors, the protons' places, the shape and the conformation. The lowest forms were then relaxed in B3LYP-D4 by PySCF, in C-PCM water with SMD's radii, with def2-SVP on H to F, def2-TZVP on heavier atoms (less the main groups' f functions), and diffuse functions on N, chalcogens and halogens. They were ranked by their free energy in ωB97M-V, the main method, less 8 kJ/mol for each bound water, which is our estimate of its gain from outer waters. The lowest was given outer waters, as were any close second and any likely form with one or two more bound waters, which may last only among outer ones. The lowest of those was then taken, by that method and the potential's vibrations, or by DFT's own where those were in doubt. It's used in every method. The model with no outer waters uses the form from which that cluster was begun, which needn't be its own lowest. Except under its clusters, a species is described below as it is with no outer waters.", "outer_waters": "The learned potential searched about 250 arrangements of the outer waters on that form, and B3LYP-D4 relaxed the whole of the likeliest cluster in which the solute keeps its protons and ligands. Its vibrations are from one-sided differences of DFT's forces, less the potential's estimate of their anharmonic error. A solute X has the chemical potential of X(H₂O)₁₂, less that of (H₂O)₁₂ at a twelfth of the liquid's concentration. One minimum so stands for the liquid's many arrangements. Bound waters may come off as it relaxes, which leaves more than 12 outer ones, and those further ones are subtracted at water's own chemical potential. The solute's conformation isn't searched again among the waters, so it may keep an inner hydrogen bond that they would really open. A free ligand, or an ion with only water's ligands, usually has the mean of two or three independent searches. Any CCSD(T) value with outer waters is ωB97M-V's, plus what CCSD(T) changes in the reaction without them, in which each proton is for this counted as H₃O⁺ less H₂O. There is none if a species has another form among the waters.", "free_energies": "All methods share the terms for nuclear motion: a rigid rotor with B3LYP-D4's unscaled harmonic vibrations, from differences of its forces, with Grimme's free-rotor entropy for modes under about 100 cm⁻¹. Small imaginary wavenumbers, which waters' nearly free turns often give, count as real. The terms include the spin's multiplicity and the symmetry number, which for a complex and its clusters is that of its donors on the nearest ideal polyhedron, halved if it's chiral and its ligand isn't. A linear complex has the whole molecule's, if that is larger. Other forms, conformers and orbital degeneracy aren't counted. Solutes are at 1 mol/L, and water is the pure liquid.", "stand_ins": "So it searched again, with a closed-shell element standing in for the centre, for the outer waters of [Mo(OH)₄(H₂O)₂], and for the outer waters of [Mo(C₄H₃O₆)(OH)(H₂O)₂]. DFT relaxed both results with the real element, and the second was taken if it was clearly lower or a new form.", "energies": "Final energies are single points by PySCF, in the def2-TZVPD basis with density fitting, in SMD's continuum of water at 25 °C, with SMD18's radii for Br and I and at least 2 Å for each metal. Elements past Kr have def2's scalar-relativistic core potentials, and there is no other relativity, no spin–orbit coupling and no counterpoise correction. The second continuum is C-PCM, with 1.2 times the van der Waals radii (1.32 Å for H, and at least 2.4 Å for metals) and no surface tensions. The values in a vacuum are on the same structures. There most ions with two or more negative charges don't bind their last electrons, which only the basis holds in. Open shells are unrestricted. Several fillings of the centre's open shell were tried where its levels lie close. ", "water": "With outer waters, a water molecule's chemical potential is the step from (H₂O)₁₂ to (H₂O)₁₃, by the means of about 16 searches of each. Without them, it's that of one molecule in the continuum, at 55.34 mol/L.", "properties": "Charges, spins and Wiberg's bond orders are of ωB97M-V's orbitals in SMD, in intrinsic atomic orbitals that are built on the free atoms' Hartree–Fock orbitals. The frontier levels are that calculation's too, where the lowest empty one is often a diffuse state, and the dipole is about the centre of mass.", "tests": "Of 464 species that were searched again with twice the starts, 13 came out over 14 kJ/mol lower with outer waters, which is 2.5 powers of ten in a constant, and 13 as much higher. The largest fall was 25 kJ/mol. Of 925 searches of outer waters on ions that had several, 1 ended over 25 kJ/mol above their middle one, or the lower of two. Such a stray is left out, but wouldn't be noticed in a complex with a ligand, which nearly always has only one. In 189 reactions with no outer waters, ωB97M-V/def2-QZVPPD was 2.9 kJ/mol from the main method on average (4.2% of their free energies' mean size). In 189 reactions with no outer waters, ωB97M-V by Psi4 was 0.9 kJ/mol from the main method on average (1.3% of their free energies' mean size).", "runs": "The runs below include those on rival forms, whose warnings needn't apply to the forms that are used."}, "results": [{"model": "with 12 outer waters", "equation": "[Mo(OH)₄(H₂O)₂] + C₄H₆O₆ ⇌ [Mo(C₄H₃O₆)(OH)(H₂O)₂] + 3 H₂O", "known_error": "We found too few measured constants of this sort to check it. As a rough guide, this is the check of our binding constants. Against 553 binding constants that were measured, or follow from measured constants, ωB97M-V's values with 12 outer waters were 2.5 powers of ten off on average (50% of their mean size), with a mean error of +1.8.", "scatter": "Independent searches of one solute's outer waters scatter by about 6 kJ/mol, which here is a standard deviation of about 1.4 in the value.", "log₁₀ K of exchange": {"ωB97M-V": 8.7, "PBE0-D3(BJ)": 11.3, "r²SCAN-D4": 9.3}, "agreement": "The 3 methods agree in sign, and span 2.6, or 30% of ωB97M-V's value. They share the structures and the model of the water, whose errors aren't in that spread."}, {"model": "with no outer waters", "equation": "[Mo(OH)₄(H₂O)₂] + C₄H₆O₆ ⇌ [Mo(C₄H₃O₆)(OH)(H₂O)₂] + 3 H₂O", "known_error": "We found too few measured constants of this sort to check it. As a rough guide, this is the check of our binding constants. Against 553 binding constants that were measured, or follow from measured constants, ωB97M-V's values with no outer waters were 9.3 powers of ten off on average (185% of their mean size), with a mean error of +9.3.", "log₁₀ K of exchange": {"ωB97M-V": 12.0, "PBE0-D3(BJ)": 12.2, "r²SCAN-D4": 12.1, "LC-ωPBE-D3(BJ)": 13.0}, "agreement": "The 4 methods agree in sign, and span 1.0, or 8% of ωB97M-V's value. They share the structures and the model of the water, whose errors aren't in that spread.", "in_another_continuum": {"ωB97M-V in C-PCM": 10.5}}], "free_energy's_parts_kJ_per_mol": {"ωB97M-V energy in a vacuum": 25.7, "ωB97M-V SMD solvation": -53.6, "B3LYP-D4 nuclear motion, with spin and symmetry": -40.7, "total with no outer waters": -68.7, "ωB97M-V change to the model with outer waters": 19.3, "total with 12 outer waters": -49.4}, "species": [{"species": "[Mo(OH)₄(H₂O)₂]", "spin": "triplet", "spins_tried": ["triplet", "singlet"], "ωB97M-V_⟨S²⟩": 2.008, "coordination_number": 6, "shape": "distorted octahedral", "opposite_each_other": ["H₂O and OH", "H₂O and OH", "OH and OH"], "bonds_to_the_centre": [{"donor": "OH", "B3LYP-D4_lengths_Å": [1.922, 1.964, 1.965, 2.004], "ωB97M-V_bond_orders": [0.83, 0.73, 0.72, 0.67]}, {"donor": "H₂O", "B3LYP-D4_lengths_Å": [2.243, 2.336], "ωB97M-V_bond_orders": [0.25, 0.21]}], "ωB97M-V_charges_e": {"Mo": 1.69, "OH, on average": -0.5, "H₂O, on average": 0.15}, "ωB97M-V_spin_on_the_centre": 1.86, "most_positive_proton": {"on": "O", "ωB97M-V_charge_e": 0.439, "B3LYP-D4_bond_length_Å": 0.972}, "ωB97M-V_levels_eV": {"highest filled": -8.142, "lowest empty": 0.595}, "ωB97M-V_dipole_D": 12.81, "ωB97M-V_SMD_solvation_energy_kJ_per_mol": -195.0, "B3LYP-D4_zero_point_energy_kJ_per_mol": 265.1, "symmetry_number": 2, "searched": {"relaxations by the learned potential": 660, "constitutions ranked by DFT": 36, "forms that DFT began to relax": 19}, "other_forms": [{"form": "[Mo(OH)₄(H₂O)]", "spin": "triplet", "shape": "trigonal bipyramidal", "donors": {"OH": 4, "H₂O": 1}, "free_energy_above_it_with_no_outer_waters_kJ_per_mol": {"ωB97M-V": -6.7, "PBE0-D3(BJ)": -12.8, "r²SCAN-D4": -6.5, "LC-ωPBE-D3(BJ)": -9.7}}, {"form": "[MoO(OH)₂(H₂O)₂]", "spin": "singlet", "shape": "square pyramidal", "donors": {"H₂O": 2, "OH": 2, "O": 1}, "free_energy_above_it_with_no_outer_waters_kJ_per_mol": {"ωB97M-V": 14.5, "PBE0-D3(BJ)": 26.6, "r²SCAN-D4": 43.4, "LC-ωPBE-D3(BJ)": 31.9}}], "forms_compared_with_outer_waters": {"about": "Each is from its own search, and as DFT left it. Their free energies are by ωB97M-V and the learned potential's vibrations, and are unsure by about 10 kJ/mol. ", "forms": [{"form": "[Mo(OH)₄(H₂O)₂]", "spin": "triplet", "shape": "octahedral", "donors": {"OH": 4, "H₂O": 2}, "free_energy_kJ_per_mol": 0}, {"form": "[Mo(OH)₄(H₂O)]", "spin": "triplet", "shape": "trigonal bipyramidal", "donors": {"OH": 4, "H₂O": 1}, "free_energy_kJ_per_mol": 23}]}, "its_clusters_with_outer_waters": [{"hydrogen_bonds_given_to_the_outer_waters": 7, "hydrogen_bonds_taken_from_them": 7, "ωB97M-V_charge_on_them_e": -0.03, "B3LYP-D4_bonds_to_the_centre_Å": {"OH": [1.901, 1.989, 1.991, 2.037], "H₂O": [2.216, 2.295]}, "ωB97M-V_chemical_potential_less_that_with_no_outer_waters_kJ_per_mol": -21.1}, {"hydrogen_bonds_given_to_the_outer_waters": 7, "hydrogen_bonds_taken_from_them": 6, "ωB97M-V_charge_on_them_e": 0.01, "B3LYP-D4_bonds_to_the_centre_Å": {"OH": [1.936, 1.955, 1.976, 2.065], "H₂O": [2.17, 2.289]}, "ωB97M-V_chemical_potential_less_that_with_no_outer_waters_kJ_per_mol": -24.9}]}, {"species": "C₄H₆O₆", "spin": "singlet", "the_ligands'_movable_protons_are_on": {"carboxyl O": 2, "alcohol O": 2}, "most_positive_proton": {"on": "O", "ωB97M-V_charge_e": 0.438, "B3LYP-D4_bond_length_Å": 0.977}, "ωB97M-V_most_negative_donor's_charge_e": -0.63, "ωB97M-V_levels_eV": {"highest filled": -10.452, "lowest empty": 0.773}, "ωB97M-V_dipole_D": 5.71, "ωB97M-V_SMD_solvation_energy_kJ_per_mol": -78.4, "B3LYP-D4_zero_point_energy_kJ_per_mol": 299.2, "symmetry_number": 1, "searched": {"relaxations by the learned potential": 220, "constitutions ranked by DFT": 1, "forms that DFT began to relax": 5}, "its_clusters_with_outer_waters": [{"hydrogen_bonds_given_to_the_outer_waters": 3, "hydrogen_bonds_taken_from_them": 6, "ωB97M-V_charge_on_them_e": 0.05, "ωB97M-V_chemical_potential_less_that_with_no_outer_waters_kJ_per_mol": 4.9}, {"hydrogen_bonds_given_to_the_outer_waters": 4, "hydrogen_bonds_taken_from_them": 5, "ωB97M-V_charge_on_them_e": 0.13, "ωB97M-V_chemical_potential_less_that_with_no_outer_waters_kJ_per_mol": 5.6}, {"hydrogen_bonds_given_to_the_outer_waters": 3, "hydrogen_bonds_taken_from_them": 4, "ωB97M-V_charge_on_them_e": 0.14, "ωB97M-V_chemical_potential_less_that_with_no_outer_waters_kJ_per_mol": -3.9}]}, {"species": "[Mo(C₄H₃O₆)(OH)(H₂O)₂]", "spin": "triplet", "spins_tried": ["triplet", "singlet"], "ωB97M-V_⟨S²⟩": 2.009, "coordination_number": 6, "shape": "octahedral", "opposite_each_other": ["H₂O and alcohol O of C₄H₃O₆", "H₂O and carboxyl O of C₄H₃O₆", "OH and carboxyl O of C₄H₃O₆"], "bonds_to_the_centre": [{"donor": "alcohol O of C₄H₃O₆", "B3LYP-D4_lengths_Å": [1.901], "ωB97M-V_bond_orders": [0.89]}, {"donor": "carboxyl O of C₄H₃O₆", "B3LYP-D4_lengths_Å": [2.059, 2.118], "ωB97M-V_bond_orders": [0.5, 0.39]}, {"donor": "OH", "B3LYP-D4_lengths_Å": [1.905], "ωB97M-V_bond_orders": [0.9]}, {"donor": "H₂O", "B3LYP-D4_lengths_Å": [2.173, 2.175], "ωB97M-V_bond_orders": [0.32, 0.31]}], "ωB97M-V_charges_e": {"Mo": 1.71, "C₄H₃O₆": -1.74, "H₂O, on average": 0.21, "OH": -0.38}, "ωB97M-V_spin_on_the_centre": 1.88, "the_ligands'_movable_protons_are_on": {"alcohol O": 1}, "most_positive_proton": {"on": "O", "ωB97M-V_charge_e": 0.45, "B3LYP-D4_bond_length_Å": 0.974}, "ωB97M-V_levels_eV": {"highest filled": -8.95, "lowest empty": -0.496}, "ωB97M-V_dipole_D": 19.24, "ωB97M-V_SMD_solvation_energy_kJ_per_mol": -234.7, "B3LYP-D4_zero_point_energy_kJ_per_mol": 376.0, "symmetry_number": 1, "searched": {"relaxations by the learned potential": 528, "constitutions ranked by DFT": 64, "forms that DFT began to relax": 18}, "other_forms": [{"form": "[MoO(C₄H₄O₆)(H₂O)₃]", "spin": "singlet", "shape": "octahedral", "donors": {"carboxyl O of C₄H₄O₆": 1, "alcohol O of C₄H₄O₆": 1, "O": 1, "H₂O": 3}, "the_ligands'_movable_protons_are_on": {"alcohol O": 1, "carboxyl O": 1}, "free_energy_above_it_with_no_outer_waters_kJ_per_mol": {"ωB97M-V": 17.4, "PBE0-D3(BJ)": 31.0, "r²SCAN-D4": 48.4, "LC-ωPBE-D3(BJ)": 34.6}}, {"form": "[Mo(C₄H₄O₆)(OH)₂(H₂O)]", "spin": "triplet", "shape": "octahedral", "donors": {"carboxyl O of C₄H₄O₆": 2, "alcohol OH of C₄H₄O₆": 1, "OH": 2, "H₂O": 1}, "the_ligands'_movable_protons_are_on": {"alcohol O": 1, "alcohol O, bound to the centre": 1}, "free_energy_above_it_with_no_outer_waters_kJ_per_mol": {"ωB97M-V": 10.9, "PBE0-D3(BJ)": 8.0, "r²SCAN-D4": 12.9, "LC-ωPBE-D3(BJ)": 7.2}}], "B3LYP-D4_harmonic_wavenumbers_cm⁻¹": "5 56 72 77 100 121 127 131 152 172 180 226 245 277 299 327 341 359 370 377 390 397 430 438 465 524 570 607 631 650 661 673 736 745 767 864 871 965 1045 1056 1132 1195 1281 1293 1308 1311 1372 1422 1579 1589 1653 1701 3006 3101 3681 3712 3716 3729 3786 3791", "B3LYP-D4_atoms_Å": "Mo 0.000 0.000 0.000; O 0.752 -1.300 -1.408; C 1.556 -0.744 -2.277; O 2.099 -1.343 -3.197; C 1.731 0.767 -2.046; O 1.420 1.058 -0.691; C 0.771 1.601 -2.926; O 1.150 1.529 -4.279; C -0.715 1.228 -2.750; O -1.117 0.865 -1.579; O -1.459 1.338 -3.729; H 2.766 1.066 -2.271; H 0.857 2.639 -2.549; O -1.935 -0.939 0.308; O 0.759 -0.964 1.458; O -0.633 1.516 1.425; H 0.328 1.562 -4.802; H -0.925 1.215 2.304; H 1.237 -1.789 1.262; H -1.286 2.174 1.127; H -2.440 -1.199 -0.482; H -2.564 -0.499 0.908", "forms_compared_with_outer_waters": {"about": "Each is from its own search, and as DFT left it. Their free energies are by ωB97M-V and the learned potential's vibrations, and are unsure by about 10 kJ/mol. ", "forms": [{"form": "[Mo(C₄H₃O₆)(OH)(H₂O)₂]", "spin": "triplet", "shape": "octahedral", "donors": {"carboxyl O of C₄H₃O₆": 2, "alcohol O of C₄H₃O₆": 1, "H₂O": 2, "OH": 1}, "the_ligands'_movable_protons_are_on": {"alcohol O": 1}, "free_energy_kJ_per_mol": 0}, {"form": "[MoO(C₄H₄O₆)(H₂O)₃]", "spin": "singlet", "shape": "octahedral", "donors": {"carboxyl O of C₄H₄O₆": 1, "alcohol O of C₄H₄O₆": 1, "O": 1, "H₂O": 3}, "the_ligands'_movable_protons_are_on": {"alcohol O": 1, "carboxyl O": 1}, "free_energy_kJ_per_mol": 7}]}, "its_clusters_with_outer_waters": [{"hydrogen_bonds_given_to_the_outer_waters": 5, "hydrogen_bonds_taken_from_them": 4, "ωB97M-V_charge_on_them_e": 0.25, "B3LYP-D4_bonds_to_the_centre_Å": {"alcohol O of C₄H₃O₆": [1.925], "carboxyl O of C₄H₃O₆": [2.089, 2.185], "OH": [1.903], "H₂O": [2.062, 2.129]}, "ωB97M-V_chemical_potential_less_that_with_no_outer_waters_kJ_per_mol": -28.6}], "the_first_cluster's_B3LYP-D4_atoms_Å": "Mo 0.000 0.000 0.000; O 0.814 -0.809 -1.745; C 1.528 0.021 -2.457; O 2.108 -0.282 -3.495; C 1.538 1.444 -1.877; O 1.244 1.382 -0.496; C 0.458 2.330 -2.543; O 0.797 2.616 -3.878; C -0.958 1.738 -2.446; O -1.284 1.116 -1.372; O -1.726 1.925 -3.402; H 2.521 1.909 -2.043; H 0.427 3.258 -1.939; O -1.717 -1.140 0.059; O 0.990 -1.162 1.137; O -0.672 1.090 1.700; H -0.037 2.630 -4.383; H -1.180 0.618 2.420; H 1.366 -1.989 0.725; H -1.208 1.916 1.501; H -1.957 -1.847 -0.615; H -2.449 -1.131 0.756; O -2.219 3.169 1.167; H -2.620 3.540 1.968; H -2.941 2.674 0.712; O -2.509 -3.821 2.341; H -2.256 -4.286 1.529; H -1.688 -3.347 2.633; O 0.238 -3.440 -2.226; H 0.491 -2.489 -2.217; H -0.730 -3.410 -2.078; O -4.609 -1.617 -2.578; H -4.468 -0.671 -2.862; H -5.164 -2.021 -3.262; O -0.411 -2.303 3.267; H -0.975 -1.559 3.564; H 0.114 -1.912 2.531; O -3.804 1.490 -0.347; H -2.932 1.224 -0.724; H -4.119 0.708 0.133; O -2.143 -0.118 3.557; H -2.890 -0.473 3.018; H -2.531 0.428 4.257; O -2.497 -2.998 -1.610; H -2.893 -3.712 -1.088; H -3.259 -2.542 -2.056; O 1.797 -3.520 0.057; H 1.557 -4.233 0.668; H 1.194 -3.627 -0.719; O -4.331 1.012 -3.096; H -3.404 1.289 -3.289; H -4.433 1.271 -2.156; O -3.664 -1.413 1.746; H -3.439 -2.355 1.948; H -4.461 -1.412 1.155; O -5.707 -1.397 -0.034; H -5.357 -1.466 -0.955; H -6.265 -0.605 -0.033"}], "run_times": ["a search by a learned potential (OrbMol-v2, with a cheap continuum), with single points by B3LYP-D4 in C-PCM water in PySCF, 3 runs (3 to 15 atoms): 18 to 249 s each on 8 vCPUs (AMD EPYC).", "relaxation of the likeliest forms by B3LYP-D4 in C-PCM water, in PySCF, 6 runs (15 to 25 atoms): 93 to 1,211 s each on 8 vCPUs (AMD EPYC, Intel Xeon).", "a search by a learned potential (OrbMol-v2, with a cheap continuum), with single points and forces by B3LYP-D4 in C-PCM water in PySCF, 3 runs (15 atoms): 194 to 299 s each on 8 vCPUs (AMD EPYC).", "relaxation of the likeliest forms by B3LYP-D4 in C-PCM water, in PySCF (3 atoms): 17 s on 4 vCPUs (AMD EPYC).", "vibrations by B3LYP-D4 in C-PCM water, in PySCF, 2 runs (3 to 12 atoms): 5 to 328 s each on 4 vCPUs (AMD EPYC, Intel Xeon).", "def2-TZVPD single points in PySCF, in four functionals in SMD water, and in ωB97M-V also in C-PCM and a vacuum, 16 runs (3 to 22 atoms): 11 to 1,755 s each on 4 vCPUs (AMD EPYC).", "vibrations by B3LYP-D4 in C-PCM water, in PySCF, 6 runs (12 to 25 atoms): 169 to 1,610 s each on 16 vCPUs (AMD EPYC, Intel Xeon).", "a search of outer waters by a learned potential (OrbMol-v2, with a cheap continuum), 9 runs (48 to 61 atoms): 441 to 1,347 s each on 32 vCPUs (AMD EPYC, Intel Xeon).", "relaxation with outer waters by B3LYP-D4 in C-PCM water, in PySCF, 11 runs (48 to 52 atoms): 500 to 2,470 s each on 16 vCPUs (AMD EPYC, Intel Xeon).", "a search of outer waters by a learned potential (OrbMol-v2, with a cheap continuum), with a closed-shell stand-in for the centre, 6 runs (48 to 61 atoms): 566 to 1,731 s each on 32 vCPUs (AMD EPYC, Intel Xeon).", "def2-TZVPD single points in PySCF, in three functionals in SMD water, 7 runs (48 to 52 atoms): 994 to 1,326 s each on 16 vCPUs (AMD EPYC, Intel Xeon).", "vibrations with outer waters by B3LYP-D4 in C-PCM water, in PySCF, 17 runs (51 to 58 atoms): 1,365 to 3,856 s each on 32 vCPUs (AMD EPYC, Intel Xeon).", "a search by a learned potential (OrbMol-v2, with a cheap continuum), with single points by B3LYP-D4 in C-PCM water in PySCF (16 atoms): 230 s on 16 vCPUs (AMD EPYC).", "a search by a learned potential (OrbMol-v2, with a cheap continuum), with single points and forces by B3LYP-D4 in C-PCM water in PySCF, 2 runs (28 atoms): 1,013 to 2,406 s each on 16 vCPUs (AMD EPYC, Intel Xeon).", "relaxation of the likeliest forms by B3LYP-D4 in C-PCM water, in PySCF (25 atoms): 1,202 s on 16 vCPUs (AMD EPYC).", "def2-TZVPD single points in PySCF, in four functionals in SMD water, and in ωB97M-V also in C-PCM and a vacuum, 5 runs (25 atoms): 802 to 1,486 s each on 8 vCPUs (AMD EPYC, Intel Xeon).", "relaxation with outer waters by B3LYP-D4 in C-PCM water, in PySCF, 4 runs (58 to 61 atoms): 1,132 to 2,443 s each on 32 vCPUs (AMD EPYC, Intel Xeon).", "def2-TZVPD single points in PySCF, in three functionals in SMD water, 2 runs (58 to 61 atoms): 1,012 to 1,531 s each on 32 vCPUs (AMD EPYC)."]}